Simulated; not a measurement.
{"formula": "Ba2Cu5F14", "space_group": "C2/c", "property": "magnetic ground state among collinear orders", "method": {"name": "r²SCAN", "program": "dft", "known_error": "On insulators without a U in our tests, it told rightly whether a magnet has a net moment or is an antiferromagnet in 124 of 135, missed measured ordered moments by 0.4 μB on average, and gave an order to 9 of 22 that really have none. Its competing phases and elements may have used one too. Put on one zero, their energies agreed within 0.13 meV per atom in nine of ten, but about one magnetic run in fifty ended in another state."}, "notes": ["The moments are spins alone, and a site's is that within a sphere whose radius is about 0.4 of its atom's shortest bond.", "A label such as Cu1 counts that element's sites, in the structure's order."], "caution": "Some of these results are doubtful; see the notes after them.", "structure": {"cell": {"a": 18.123, "b": 6.637, "c": 10.358, "beta": 117.19}, "sites": [["Ba", "8f", 0.1628, 0.1165, 0.1299], ["Cu", "4e", 0, 0.1471, 0.25], ["Cu", "8f", 0.0353, 0.3592, 0.6399], ["Cu", "8f", 0.1751, 0.3808, 0.4921], ["F", "8f", 0.0314, 0.0742, 0.6412], ["F", "8f", 0.0364, 0.3526, 0.1327], ["F", "8f", 0.0769, 0.3711, 0.8883], ["F", "8f", 0.1094, 0.1482, 0.3955], ["F", "8f", 0.1409, 0.3407, 0.6408], ["F", "8f", 0.2223, 0.3654, 0.3633], ["F", "8f", 0.2506, 0.4211, 0.1059]], "relaxed_in": "r²SCAN", "starting_structure": "a measured one from the Crystallography Open Database"}, "values": {"magnetic_order": "antiferromagnetic", "kind_of_order_is_decided_in_this_method": true, "net_moment_μB_per_formula_unit": 0.0, "site_moments_μB": {"Cu1": [0.74, -0.74], "Cu2": [0.75, -0.75], "Cu3": [0.75, -0.75], "F1": [0.04, -0.04], "F2": [0.04, -0.04], "F3": [0.06, -0.06], "F6": [0.06, -0.06], "F7": [0.07, -0.07]}, "list_of_orders": [{"order": "spins opposed in none of the Cu2–Cu2 pairs at 3.08 Å, all at 3.19 Å, none of the Cu3–Cu3 pairs at 3.19 Å, all of the Cu2–Cu3 pairs at 3.49 Å and all of the Cu1–Cu2 pairs at 3.71 Å", "energy_meV_per_magnetic_atom": -11.4}, {"order": "the ground state's order (spins opposed in none of the Cu2–Cu2 pairs at 3.08 Å, all at 3.19 Å, all of the Cu3–Cu3 pairs at 3.19 Å, all of the Cu2–Cu3 pairs at 3.49 Å and all of the Cu1–Cu2 pairs at 3.71 Å)", "energy_meV_per_magnetic_atom": -11.3}, {"order": "spins opposed in half of the Cu2–Cu2 pairs at 3.08 Å, half at 3.19 Å, half of the Cu3–Cu3 pairs at 3.19 Å, all of the Cu2–Cu3 pairs at 3.49 Å and 3/4 of the Cu1–Cu2 pairs at 3.71 Å", "energy_meV_per_magnetic_atom": -9.2}, {"order": "spins opposed in all of the Cu2–Cu2 pairs at 3.08 Å, all at 3.19 Å, half of the Cu3–Cu3 pairs at 3.19 Å, 3/4 of the Cu2–Cu3 pairs at 3.49 Å and half of the Cu1–Cu2 pairs at 3.71 Å", "energy_meV_per_magnetic_atom": -7.8}, {"order": "parallel spins", "energy_meV_per_magnetic_atom": 0}]}, "ground_state": {"method": "r²SCAN", "program": "dft", "energy_above_hull_meV_per_atom": 0}, "notes_on_the_results": {"notes": ["By their coarse meshes of k-points, the list's energies can be several meV off.", "Spins are parallel out to 3.08 Å, and opposed in all of the Cu3–Cu3 pairs at 3.16 Å and in all of the Cu2–Cu2 pairs at 3.18 Å.", "This is the lowest state found from 84 collinear starts. The list's distances and energies, per Cu, are from rougher runs with fewer k-points, on the structure relaxed from parallel spins. With the two compared states relaxed and with the full k-points, this state lies 12.8 meV per Cu below parallel spins. The order that is lowest in the list has no final run to set against this one, so the pattern of the opposed spins is in doubt. The list leaves out further states, from −9.0 up.", "Without a U, the gap in r²SCAN of a compound with moments on an open d shell can be several times too narrow."]}}